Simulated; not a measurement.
{"formula": "C30H30ClNO6S", "space_group": "P1", "property": "effective masses", "method": {"name": "r²SCAN+rVV10 without spin–orbit coupling or phonons, as the bare bands' conductivity masses, averaged over each edge's carriers at 300 K", "program": "The DFT code and BoltzTraP2 26.3.1"}, "notes": ["A carrier's mass is the harmonic mean over directions.", "The distance to the next band is the least at one k-point, among the states within 0.1 eV of the edge.", "A density-of-states mass gives the effective density of states at 300 K, and can lie under the conductivity mass where a band isn't parabolic.", "Values are capped at 50 mₑ. A heavier mass is only rough, and the interpolation's noise can make it far too light.", "Coordinates of k are in the reciprocal axes of the conventional cell.", "The remaining notes are on the crystal's structure and ground state.", "In a crystal of molecules, the gap in r²SCAN+rVV10 was typically 35 to 45% narrower than by G₀W₀ in our tests."], "structure": {"cell": {"a": 7.988, "b": 9.189, "c": 10.115, "alpha": 68.39, "beta": 78.24, "gamma": 84.27}, "sites": [["C", "1a", 0, 0, 0], ["C", "1a", 0.0043, 0.8447, 0.5839], ["C", "1a", 0.035, 0.4766, 0.8915], ["C", "1a", 0.1201, 0.4747, 1.0122], ["C", "1a", 0.1328, 0.8341, 0.2506], ["C", "1a", 0.1396, 0.1402, 0.3772], ["C", "1a", 0.1599, 0.0347, 0.0154], ["C", "1a", 0.2281, 0.9513, 0.138], ["C", "1a", 0.237, 0.2805, 0.3685], ["C", "1a", 0.2564, -0.0003, 0.4454], ["C", "1a", 0.32, 0.2129, 0.5003], ["C", "1a", 0.3251, 0.0506, 0.549], ["C", "1a", 0.3876, 0.2906, 0.5713], ["C", "1a", 0.3945, 0.9605, 0.6701], ["C", "1a", 0.4582, 0.2031, 0.6925], ["C", "1a", 0.46, 0.0374, 0.7432], ["C", "1a", 0.503, 0.8001, 0.9341], ["C", "1a", 0.5205, 0.4329, 0.7254], ["C", "1a", 0.6349, 0.429, 0.1859], ["C", "1a", 0.6721, 0.2746, 0.1965], ["C", "1a", 0.6974, 0.4846, 0.2763], ["C", "1a", 0.7709, 0.1761, 0.2931], ["C", "1a", 0.7983, 0.3879, 0.3729], ["C", "1a", 0.8368, 0.234, 0.3811], ["C", "1a", 0.9039, 0.9736, 0.566], ["C", "1a", 0.9066, 0.8824, 0.1145], ["C", "1a", 0.9353, 0.0852, 0.862], ["C", "1a", 0.9451, 0.6957, 0.7021], ["C", "1a", 0.9618, 0.135, 0.4742], ["C", "1a", 0.9706, 0.8006, 0.2404], ["H", "1a", 0.0863, 0.3838, 0.8499], ["H", "1a", 0.0362, 0.0874, 0.7703], ["H", "1a", 0.071, 0.5711, 0.0491], ["H", "1a", 0.0922, 0.3652, 0.1033], ["H", "1a", 0.123, 0.1439, 0.2717], ["H", "1a", 0.1537, 0.3825, 0.3678], ["H", "1a", 0.2587, 0.4829, 0.9783], ["H", "1a", 0.2349, 0.1252, 0.9279], ["H", "1a", 0.3332, 0.3171, 0.2695], ["H", "1a", 0.3552, 0.9754, 0.145], ["H", "1a", 0.3633, -0.0101, 0.3617], ["H", "1a", 0.3837, 0.417, 0.5334], ["H", "1a", 0.3961, 0.8339, 0.7064], ["H", "1a", 0.3679, 0.7724, 0.9538], ["H", "1a", 0.3894, 0.4809, 0.7251], ["H", "1a", 0.5564, 0.5023, 0.1098], ["H", "1a", 0.5448, 0.7678, 1.0374], ["H", "1a", 0.5804, 0.7365, 0.8695], ["H", "1a", 0.5782, 0.4608, 0.8012], ["H", "1a", 0.5958, 0.4839, 0.6169], ["H", "1a", 0.6635, 0.6027, 0.2731], ["H", "1a", 0.7989, 0.0564, 0.2983], ["H", "1a", 0.7777, 0.9617, 0.6331], ["H", "1a", 0.7818, 0.8552, 0.1046], ["H", "1a", 0.8482, 0.4318, 0.4429], ["H", "1a", 0.8994, 0.2067, 0.8504], ["H", "1a", 0.8968, 0.4659, 0.9246], ["H", "1a", 0.8222, 0.0317, 0.8568], ["H", "1a", 0.8977, 0.7101, 0.3293], ["H", "1a", 0.9715, 0.1918, 0.5507], ["O", "1a", 0.0722, 0.623, 0.7722], ["O", "1a", 0.1183, 0.5945, 0.4899], ["O", "1a", 0.3991, 0.7228, 0.3708], ["O", "1a", 0.5236, 0.2662, 0.7725], ["O", "1a", 0.5259, 0.9644, 0.8661], ["O", "1a", 0.7987, 0.6533, 0.7352], ["N", "1a", 0.1746, 0.8472, 0.5093], ["S", "1a", 0.2159, 0.733, 0.4092], ["Cl", "1a", 0.5917, 0.2053, 0.0837]], "relaxed_in": "r²SCAN+rVV10", "starting_structure": "a measured one from the Crystallography Open Database"}, "values": {"electron_mass_mₑ": 15, "electron_masses_by_direction_mₑ": {"at 5° from c": 5.6, "at 5° from the normal to the ac plane": "over 50", "at 4° from the normal to the bc plane": "over 50"}, "electron_density_of_states_mass_mₑ": 12, "effective_density_of_conduction_states_at_300_K_per_cm3": 1e+21, "conduction_bottom_at": "zone-boundary point k = (0, 0.5, 0.5)", "distance_to_the_next_conduction_band_eV": 0.3, "hole_mass_mₑ": "over 50", "hole_masses_by_direction_mₑ": {"at 4° from c": "over 50", "at 15° from [1−10]": "over 50", "at 26° from [11−1]": "over 50"}, "hole_density_of_states_mass_mₑ": 18, "effective_density_of_valence_states_at_300_K_per_cm3": 2e+21, "valence_top_at": "zone-boundary point k = (0.5, 0, 0)", "distance_to_the_next_valence_band_eV": 0.92}, "ground_state": {"method": "r²SCAN+rVV10", "program": "dft", "energy_above_hull_meV_per_atom": 230, "magnetic_order": "none"}, "notes_on_the_results": {"notes": ["Electrons, whose edge lies at the zone-boundary point k = (0, 0.5, 0.5): 5.58 mₑ at 5° from c, 54 at 5° from the normal to the ac plane and 120 at 4° from the normal to the bc plane, with a harmonic mean of 14.5. Their density-of-states mass, with all bands and valleys, is 11.9 mₑ. At the edge's own wavevector, the next band lies 0.47 eV higher. Among the states within 0.1 eV of the edge, that vertical distance falls to about 0.30 eV.", "Holes, whose edge lies at the zone-boundary point k = (0.5, 0, 0): 75 mₑ at 4° from c, 1100 at 15° from [1−10] and 1700 at 26° from [11−1], with a harmonic mean of 200. Their density-of-states mass, with all bands and valleys, is 18.4 mₑ. At the edge's own wavevector, the next band lies 0.94 eV lower. Among the states within 0.1 eV of the edge, that vertical distance falls to about 0.92 eV.", "The remaining notes are on the crystal's structure and ground state.", "Its volume ends 5% smaller than in the measured structure from which it began. The calculation leaves out thermal and zero-point expansion."], "on_the_method": {"known_error": "We have no test on crystals of molecules or on bands as narrow as its electrons' and holes', whose masses depend strongly on the functional, and whose real carriers often hop as small polarons."}}, "run_times": {"this_property": ["r²SCAN+rVV10 single point with band energies, 5 runs (69 atoms, 18 k-points): from 20 s (bands at 1 k-point) to 4.7 min (bands at 320 k-points) on 16 vCPUs (Intel Xeon), summing to 12 min.", "BoltzTraP2, band interpolation and Boltzmann transport (69 atoms, 3 bands, 305 irreducible k-points): 3 s on 4 vCPUs (Intel Xeon).", "Together these used 3.2 vCPU-hours."]}}